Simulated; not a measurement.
{"formula": "NaZr2(AsO4)3", "space_group": "R-3c", "property": "Bader charges", "method": {"name": "r²SCAN, with Bader's analysis of the density", "program": "our DFT code", "known_error": "In our tests on over 100 crystals, our DFT code's and VASP's mean charges of an element differed by 0.01 e in the median, and by about 0.3 e at most, in perchlorates, where our DFT code's match a calculation with all the electrons."}, "notes": ["A Bader charge is not an oxidation state: in a salt it's usually smaller, and in an alloy it also counts how the atoms share the space.", "Our own script averages the atoms' charges, and gives any maximum of the density on a bond between two like atoms of a non-metal or metalloid to those atoms.", "The remaining notes are on the crystal's structure and ground state.", "The gap in r²SCAN is typically 20 to 30% too narrow, by our tests."], "structure": {"cell": {"a": 9.212, "c": 23.024}, "sites": [["Na", "6b", 0, 0, 0], ["Zr", "12c", 0, 0, 0.1426], ["As", "18e", 0.2913, 0, 0.25], ["O", "36f", 0.0092, 0.1915, 0.1904], ["O", "36f", 0.0225, 0.1843, 0.917]], "relaxed_in": "r²SCAN", "starting_structure": "a measured one from the Crystallography Open Database"}, "values": {"mean_charges_e": {"Na": 0.91, "Zr": 2.79, "As": 2.93, "O": -1.27}, "mean_basin_volumes_Å3": {"Na": 9.8, "Zr": 10.1, "As": 7.8, "O": 17.9}}, "ground_state": {"method": "r²SCAN", "program": "our DFT code", "energy_above_hull_meV_per_atom": 0, "magnetic_order": "none"}, "notes_on_the_results": {"notes": ["The basins leave out 5% of the cell, where the density is under 0.001 electrons per bohr³."]}, "run_times": {"this_property": ["Our DFT code, r²SCAN single point with Bader charges (36 atoms, 4×4×4 k-mesh): 16 s on 16 vCPUs (AMD EPYC)."]}}